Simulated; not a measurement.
{"film": "amorphous In–Ga–Zn oxide (In:Ga:Zn = 2:2:1)", "defect": "one added H", "method": "Plane-wave PAW DFT in VASP 6.6.1, with the potentials In_d, Ga_d_GW, Zn, O and H, at 450 eV, in a periodic amorphous cell of about 72 metal atoms, made self-consistent at the one k-point (¼, ¼, ¼). Each run begins with a rough one in PBEsol, which in a charged cell gives a BRMIX warning, as it starts from neutral atoms. Every run is a single point at a structure that r²SCAN relaxed in our DFT code, in a cell that a learned potential had quenched. A defect's structure is a minimum from a search about one site. It needn't be the lowest there, nor its charge the stable one. The cell has one defect for about 100 O, and a uniform background cancels any charge. Its O are matched to the perfect film's by the least movement, which also names any vacant site, and a distance from the defect is from the nearest of that site and its H. r²SCAN and LAK are meta-GGAs, and HSE06 is a screened hybrid. A quadrupole coupling, as NMR sees it, is C_Q = eQV_zz/h, where V_zz is the largest principal value in size of the electric field gradient at the nucleus, with the atoms at rest and no spin. η is that tensor's asymmetry, from 0 to 1, and near 1 the sign of C_Q means little. Q is 2.85783 for ²H, −25.58 for ¹⁷O, 772 for ¹¹⁵In, 107 for ⁷¹Ga and 122 for ⁶⁷Zn, in mb (Pyykkö, Mol. Phys. 116, 1328, 2018), the last good to 8%. The cores are frozen, so their polarisation is left out. The atoms described are any H, any hydroxyl's O, the nearest metal to any H on metal and, where electrons are trapped, the nearby metal or pair of metals whose spheres gain most s electrons in r²SCAN. Beside an H, those must also match the metals that hold the electrons in our DFT code. If that leaves no O or no metal, the most changed one is added, which is that within 4 Å whose 1s level the defect moves most, up or down. In, Ga and Zn count as bonded to O within 2.65, 2.35 and 2.5 Å, and to H within 2.45, 2.2 and 2.25, and H to O within 1.3.", "film's_making": "The film is modelled by 8 cubic, periodic and stoichiometric cells of 168 atoms, with no surface and no hydrogen of their own. A learned potential cooled each from a melt, at 10 K/ps from 1,900 to 700 K, at no pressure. r²SCAN relaxed the cells to zero pressure, though a cube keeps a shear stress of about 1 GPa, and aged them: it put a vacancy (neutral, and +2) or a proton at each O, or a hydride beside each metal atom, relaxed, undid that and relaxed again, and kept any form that was over 0.04 eV lower with no O–O or metal–metal bond. A wider search can still find lower ones. A sputtered or ALD film isn't made so, and its structure may differ.", "known_errors": "Against PySCF's r²SCAN with all electrons in 11 small molecules, the gradients at In, Ga and Zn were on average 10 to 12% too small with the usual potentials, and 2 to 4% with semicore ones, which free the next s and p shells. With either they were about 4% too small at O, and 3% too large at H. In four cells of amorphous InGaZnO₄, semicore potentials raised In's by 10%, Ga's by 9% and Zn's by 4%. No value here is corrected for that. In five defects' cells with the usual potentials, a cutoff of 600 eV or four k-points moved an element's in r²SCAN by under 1% on average. No larger cell was tried, and no second code has repeated a film.", "lab_check": "Against seven measured couplings of Zn, Ga and O in crystalline oxides and hydroxides, r²SCAN's median miss was 20%, which misses our bar of 15%, LAK's 20% and HSE06's 18%. r²SCAN's were 20 to 26% too small at three Ga, 43% at the one Zn, and up to 17% too large at three O. With semicore potentials, which we tried afterwards, its median miss was 18%. We found none at In or H, or in a film.", "series": "Quadrupole couplings: added H atoms in amorphous In–Ga–Zn oxide (In:Ga:Zn = 2:2:1)", "cell": {"name": "cell 5, site 84", "atoms_with_no_defect": "In28 Ga28 Zn14 O98", "side_Å": 12.82, "film's_density_g/cm³": 5.88}, "charge": "−1", "hydrogen_is": "a hydroxyl", "atoms_within_4_Å_of_the_defect_or_described_below,_by_their_numbers_in_this_cell,_xyz_in_Å": "H 168: 0.00 0.00 0.00; O 116: -0.36 0.34 -0.92; O 101: 0.14 -0.61 1.19; Zn 58: -2.24 0.26 -0.49; Ga 49: 0.51 0.87 2.16; Ga 51: 0.60 -2.26 0.65; In 10: 0.50 -1.10 -2.48; In 13: -0.01 2.24 -1.82; O 73: 1.96 1.50 -1.57; O 84: 1.47 2.21 1.34; O 108: 1.73 -2.37 -0.83; O 117: -0.95 2.04 2.21; O 104: -3.13 0.22 1.22; Ga 46: -1.45 -2.64 -1.58; O 85: -0.88 -3.28 0.21; O 156: -2.93 -1.62 -0.84; O 141: -2.34 1.65 -1.95; Ga 34: 2.52 2.41 -0.12; O 147: 3.45 -0.51 0.87; O 79: -0.05 0.84 -3.52; O 152: 2.66 -0.79 -2.57; O 149: -0.31 3.76 -0.48; Ga 45: 3.46 -1.34 -0.91; O 107: 1.12 0.02 3.66; O 122: 1.85 -2.81 1.89; Ga 50: -2.58 1.33 2.62", "about_this_form": ["In r²SCAN this form's highest filled level lies over the conduction edge or within 0.3 eV of it, so in a larger cell the band may take its electrons.", "Its H is bonded as at charge +1, and metals nearby trap the two further electrons. Except in Ga-rich films with no In, such forms nearly always lie over their site's form at +1 in HSE06, even with the Fermi level at the conduction edge."], "nuclei": [{"nucleus": "²H of atom 168", "is": "a hydroxyl's H", "neighbours_(and_how_many_O_each_metal_has)": "nearest O at 1.044 and 1.34 Å; its O has Zn at 1.93 Å (4 O), In at 2.13 Å (6 O), In at 2.29 Å (5 O)", "C_Q_MHz": {"r²SCAN": 0.116, "LAK": 0.11, "HSE06": 0.115}, "η": {"r²SCAN": 0.14, "LAK": 0.16, "HSE06": 0.14}}, {"nucleus": "¹⁷O of atom 116", "is": "a hydroxyl's O", "neighbours_(and_how_many_O_each_metal_has)": "Zn at 1.93 Å (4 O), In at 2.13 Å (6 O), In at 2.29 Å (5 O); H at 1.044 Å", "from_the_defect_Å": 1.04, "in_the_perfect_film": "Ga at 1.85 Å (5 O), In at 2.03 Å (6 O), Ga at 2.11 Å (6 O)", "moved_from_there_Å": 2.19, "in_the_perfect_film_in_r²SCAN": {"C_Q_MHz": 4.45, "η": 0.56}, "C_Q_MHz": {"r²SCAN": -1.76, "LAK": -2.03, "HSE06": -1.85}, "η": {"r²SCAN": 0.84, "LAK": 0.71, "HSE06": 0.8}}, {"nucleus": "⁷¹Ga of atom 46", "is": "a metal with a share of the trapped electrons", "neighbours": "O at 1.90, 1.94 and 1.98 Å; nearest metal In at 2.64 Å", "from_the_defect_Å": 3.4, "in_the_perfect_film": "O at 1.85, 1.86, 1.91, 1.93 and 2.22 Å; nearest metal Ga at 2.78 Å", "moved_from_there_Å": 0.17, "s_electrons_gained_in_r²SCAN": 0.13, "in_the_perfect_film_in_r²SCAN": {"C_Q_MHz": -11.9, "η": 0.81}, "C_Q_MHz": {"r²SCAN": -22.1, "LAK": -24.2, "HSE06": -23.2}, "η": {"r²SCAN": 0.35, "LAK": 0.32, "HSE06": 0.34}}, {"nucleus": "¹¹⁵In of atom 10", "is": "a metal with a share of the trapped electrons", "neighbours": "O at 2.18, 2.23, 2.27, 2.29 and 2.42 Å; nearest metal Ga at 2.64 Å", "from_the_defect_Å": 2.75, "in_the_perfect_film": "O at 2.03, 2.07, 2.16, 2.22, 2.26 and 2.42 Å; nearest metal Ga at 3.08 Å", "moved_from_there_Å": 0.6, "s_electrons_gained_in_r²SCAN": 0.08, "in_the_perfect_film_in_r²SCAN": {"C_Q_MHz": -362, "η": 0.81}, "C_Q_MHz": {"r²SCAN": -277, "LAK": -294, "HSE06": -300}, "η": {"r²SCAN": 0.28, "LAK": 0.27, "HSE06": 0.28}}], "other_atoms_within_4_Å": {"columns": "the atom (and its neighbours), its distance from the defect in Å, C_Q in MHz in the perfect film in r²SCAN, the same here in r²SCAN, LAK and HSE06, and η here in r²SCAN", "rows": ["O 101 (Ga2, was Ga2Zn) 1.34 5.61 -6.11 -5.71 -6.34 0.27", "Zn 58 (4 O) 2.30 -11.2 -23.5 -23.8 -24.5 0.30", "Ga 49 (4 O) 2.39 -10.2 -16.6 -16.5 -17.2 0.54", "Ga 51 (4 O) 2.43 9.6 16.7 16.7 17.1 0.23", "In 13 (6 O, was 5 O) 2.89 -225 -204 -203 -215 0.49", "O 73 (InGaZn, was In2GaZn) 2.92 2.88 5.08 4.82 5.23 0.26", "O 84 (InGa2) 2.98 5.11 5.49 5.18 5.67 0.74", "O 108 (In2Ga2) 3.05 -1.77 2.91 2.84 3.06 0.71", "O 117 (InGa2) 3.15 5.38 5.48 5.08 5.73 0.23", "O 104 (InGaZn2, was GaZn2) 3.37 2.89 2.72 2.55 2.82 0.82", "O 85 (InGa2) 3.40 5.35 4.76 4.48 4.93 0.16", "O 156 (InGaZn2) 3.45 -1.62 1.64 1.53 1.74 0.72", "O 141 (In2GaZn) 3.46 1.54 -2.81 -2.70 -2.94 0.06", "Ga 34 (4 O) 3.49 27.7 29.1 29.1 29.9 0.24", "O 147 (Ga3) 3.59 4.83 5.32 5.02 5.50 0.40", "O 79 (In2GaZn) 3.62 1.78 3.23 3.13 3.25 0.68", "O 152 (In2GaZn) 3.78 -2.63 -2.45 -2.41 -2.51 0.76", "O 149 (In2Ga) 3.80 5.26 5.25 4.78 5.53 0.16", "Ga 45 (5 O) 3.82 8.1 -6.6 -6.7 -6.8 0.92", "O 107 (Ga3) 3.83 5.38 4.69 4.29 4.95 0.74", "O 122 (Ga3) 3.86 4.13 4.16 3.92 4.31 0.04", "Ga 50 (4 O) 3.91 -7.0 -8.0 -7.9 -8.2 0.94"]}, "run_times": ["r²SCAN ground state, with core levels and field gradients, in VASP, 2 runs (168 to 169 atoms): 591 to 709 s each on 16 vCPUs (Intel Xeon).", "LAK ground state, with core levels and field gradients, in VASP (169 atoms): 809 s on 16 vCPUs (AMD EPYC).", "HSE06 ground state, with core levels and field gradients, in VASP (169 atoms): 4,021 s on 16 vCPUs (AMD EPYC)."]}